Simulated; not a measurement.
{"formula": "MgW4O12", "space_group": "P1", "property": "relaxed structure and formation energy", "method": {"name": "r²SCAN+U (U = 3 eV on W)", "program": "dft", "known_error": "On oxides and halides with a U in our tests, it missed measured formation enthalpies by 0.03 eV per atom and volumes by 1% on average. Its competing phases and elements may have used one too. Put on one zero, their energies agreed within 0.13 meV per atom in nine of ten, but about one magnetic run in fifty ended in another state."}, "notes": ["DFT took every step of the relaxation. No distortion of lower symmetry was looked for, except any that an order of spins or orbitals brings, so the crystal may be unstable against one.", "The values with spin–orbit coupling rest on a further run, with no atom moved and the spins started along c. All the others leave it out.", "The hull is built from a list of measured and predicted phases of these elements, in the same method. Most of those were relaxed by a learned potential and then loosely by DFT, which in a few left the potential's cell as it was.", "The energies of the metals with a U, and of O₂, F₂ and Cl₂, each have a shift that is fitted to measured formation enthalpies.", "A label such as W1 counts that element's sites, in the structure's order.", "The formation energy is relative to hcp Mg, W's fitted energy and O₂'s fitted energy.", "Its gap is called direct or indirect in the zone of the magnetic cell, which is twice as large as the crystal's primitive cell and folds its bands.", "The formation energy isn't corrected for spin–orbit coupling.", "The gap in r²SCAN+U may be too narrow, but a U on Mo or W can also open a gap in a crystal that is really a metal.", "The magnetic orders were compared without spin–orbit coupling, which is strong on W, and can change which is lowest.", "r²SCAN+U can choose the wrong magnetic order, or give one to a crystal that really has none.", "A U can give moments to a compound with one d electron that really has none, as it does the metal SrVO₃, and VO₂, whose ions really pair."], "caution": "Some of these results are doubtful; see the notes after them.", "values": {"formation_energy_eV_per_atom": -2.239, "energy_above_hull_meV_per_atom": 79, "band_gap_eV": 0.72, "gap_is_direct": false, "least_direct_gap_eV": 0.81, "density_g_per_cm3": 7.63, "volume_Å3_per_atom": 12.18, "magnetic_order": "antiferromagnetic", "kind_of_order_is_decided_in_this_method": true, "net_moment_μB_per_formula_unit": 0.0, "band_gap_with_spin_orbit_eV": 0.56, "dimensions_of_bonding": 3, "is_polar": true, "nearest_neighbours_Å": {"W–O": 1.79, "Mg–O": 2.09}, "neighbours": {"Mg": "8 O at 2.09 to 2.71 Å [1 more O at 3.15 Å]", "W1 and W3": "6 O at 1.79 to 2.11 Å [WO₆ octahedron, uneven bonds, angles 79 to 99°]", "W2 and W4": "6 O at 1.83 to 2.05 Å [WO₆ octahedron, uneven bonds, angles 80 to 98°]", "O1, O6, O8 and O9": "2 W at 1.81 to 2.01 Å (145 to 149° apart)", "O2": "2 W at 1.85 and 2.11 Å and 1 Mg at 2.20 Å", "O3, O4, O5, O7 and O12": "2 W at 1.85 to 2.06 Å and 1 Mg at 2.09 to 2.29 Å", "O10": "2 W at 1.79 and 2.08 Å (149° apart) and 1 Mg at 2.71 Å", "O11": "2 W at 1.83 and 2.03 Å (156° apart) and 1 Mg at 2.53 Å"}, "shortest_distances_of_other_pairs_Å": {"Mg–W": 2.99, "W–W": 3.64}, "lowest_mixture_of_other_formulas": [{"formula": "W17O47", "space_group": "P2/m", "share_of_atoms": 0.579, "formation_energy_eV_per_atom": -2.182, "structure_is_from": "the Materials Project"}, {"formula": "MgWO4", "space_group": "P2/c", "share_of_atoms": 0.353, "formation_energy_eV_per_atom": -2.603, "structure_is_from": "the Materials Project"}, {"formula": "WO2", "space_group": "P4_2/mnm", "share_of_atoms": 0.068, "formation_energy_eV_per_atom": -1.988, "structure_is_from": "the Materials Project"}], "energy_above_that_mixture_meV_per_atom": 79}, "structure": {"cell": {"a": 5.142, "b": 5.41, "c": 7.443, "alpha": 89.39, "beta": 89.9, "gamma": 90.19}, "sites": [["Mg", "1a", 0.004, -0.0034, 0.0026], ["W", "1a", 0.4913, 0.0405, 0.2688], ["W", "1a", 0.493, 0.0793, 0.757], ["W", "1a", 0.9778, 0.5308, 0.2635], ["W", "1a", 0.9873, 0.564, 0.7566], ["O", "1a", 0.0806, 0.5418, 0.5009], ["O", "1a", 0.1682, 0.2583, 0.1956], ["O", "1a", 0.1739, 0.2553, 0.8222], ["O", "1a", 0.2584, 0.7931, 0.2077], ["O", "1a", 0.2538, 0.7898, 0.8106], ["O", "1a", 0.3926, 0.0664, 0.5051], ["O", "1a", 0.6092, 0.0827, 0.0199], ["O", "1a", 0.6774, 0.3627, 0.3038], ["O", "1a", 0.6825, 0.3824, 0.7226], ["O", "1a", 0.7705, 0.8525, 0.3133], ["O", "1a", 0.7673, 0.8719, 0.7204], ["O", "1a", 0.8966, 0.6132, 0.0198]], "relaxed_in": "r²SCAN+U (U = 3 eV on W)", "before_relaxation": {"source": "a calculated one from the Materials Project", "space_group": "P1", "cell": {"a": 5.242, "b": 5.495, "c": 7.61, "alpha": 89.42, "beta": 89.82, "gamma": 89.96}, "sites": [["Mg", "1a", 0, 0, 0], ["W", "1a", 0.4863, 0.0571, 0.2668], ["W", "1a", 0.489, 0.0739, 0.7585], ["W", "1a", 0.9791, 0.5492, 0.2643], ["W", "1a", 0.9836, 0.5627, 0.7588], ["O", "1a", 0.0784, 0.5456, 0.4996], ["O", "1a", 0.1742, 0.2673, 0.1973], ["O", "1a", 0.1751, 0.2513, 0.825], ["O", "1a", 0.2528, 0.8004, 0.2073], ["O", "1a", 0.2568, 0.7839, 0.8123], ["O", "1a", 0.3926, 0.0666, 0.5028], ["O", "1a", 0.6088, 0.0824, 0.0203], ["O", "1a", 0.6829, 0.3615, 0.3011], ["O", "1a", 0.6857, 0.3788, 0.7206], ["O", "1a", 0.7652, 0.8524, 0.309], ["O", "1a", 0.773, 0.8733, 0.7222], ["O", "1a", 0.8965, 0.6152, 0.0195]]}}, "notes_on_the_results": {"notes": ["One compound that might be among its lowest competing phases, W₈O₂₁ (from the Materials Project, space group Pbam, with 116 atoms in its primitive cell), went uncalculated, so the energy above the hull may be too low.", "Another structure of this formula, one from the Materials Project in space group Pm, is level with the crystal, and has nearly the same volume.", "In rougher runs, whose k-points may differ, another magnetic order has nearly the lowest one's energy, and a gap in r²SCAN+U that is about 0.3 eV narrower.", "Occupations of the d shells' natural orbitals, out of 1 for each spin, with U = 3 eV on W: W1, majority 0.43, 0.39, 0.38, 0.34, 0.31 and minority 0.39, 0.38, 0.33, 0.32, 0.31; W2, majority 0.85, 0.38, 0.35, 0.34, 0.30 and minority 0.36, 0.34, 0.28, 0.26, 0.21; W3, majority 0.43, 0.39, 0.37, 0.36, 0.31 and minority 0.39, 0.37, 0.34, 0.32, 0.30; W4, majority 0.88, 0.41, 0.37, 0.33, 0.30 and minority 0.36, 0.33, 0.28, 0.27, 0.19.", "The electrons with a U may settle in several states, and this is the lowest that a search found in this cell.", "Its band edges weren't searched for again with spin–orbit coupling, so its gap with that may be too wide."]}, "run_times": {"relaxation_and_ground_state": ["The learned potential PET-MAD, first guess at the structure, which DFT may not use (17 atoms): 16 s on 4 vCPUs (AMD EPYC).", "r²SCAN+U single point, 42 runs: from 17 s (17 atoms, 60 k-points, light settings) to 3.4 min (34 atoms, 48 k-points, spin-polarised, light settings) on 4 vCPUs, summing to 47 min.", "r²SCAN+U single point, 29 runs (spin-polarised): from 7 s (17 atoms, 60 k-points, light settings) to 73 s (17 atoms, 420 k-points) on 16 vCPUs, summing to 10 min.", "r²SCAN+U single point, 4 runs (spin-polarised): from 4 s (17 atoms, 192 k-points) to 10 s (34 atoms, 240 k-points) on one H100 GPU, summing to 23 s.", "r²SCAN+U search for the lowest filling of the orbitals, 4 runs (spin-polarised, light settings): from 28 s (34 atoms, 9 k-points) to 3.1 min (17 atoms, 12 k-points) on 4 vCPUs, summing to 5.5 min.", "r²SCAN+U relaxation, 3 runs (17 atoms): from 5 s (200 k-points, 7 steps) to 13 s (192 k-points, spin-polarised, 15 steps) on one H100 GPU, summing to 23 s.", "r²SCAN+U relaxation, 4 runs: from 20 s (17 atoms, 48 k-points, spin-polarised, 9 steps) to 3.1 min (34 atoms, 100 k-points, spin-polarised, 9 steps) on 16 vCPUs (AMD EPYC), summing to 6.5 min.", "r²SCAN+U relaxation, 5 runs (17 atoms): from 52 s (96 k-points, 10 steps) to 5.0 min (420 k-points, 6 steps) on 4 vCPUs, summing to 10 min.", "r²SCAN+U single point with band energies, 2 runs (34 atoms, 96 k-points, spin-polarised): 72 s (bands at 59 k-points) and 2.7 min (bands at 179 k-points) on 16 vCPUs (AMD EPYC).", "r²SCAN+U single point with band energies (34 atoms, 96 k-points, bands at 15 k-points, spin-polarised): 5 s on one H100 GPU.", "r²SCAN+U+SOC single point with band energies (34 atoms, 36 k-points, bands at 14 k-points): 6.1 min on 16 vCPUs (AMD EPYC).", "Together these used 11 vCPU-hours and 50 s of an H100."]}}